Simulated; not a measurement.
{"formula": "Ni2Ge0.5Fe0.5O4", "space_group": "Fd-3m", "property": "random alloy", "of": {"alloy": "Ni2Ge1-xFexO4", "x": 0.5}, "method": {"name": "r²SCAN+U (U = 2.4 eV on Ni and 2.5 eV on Fe) on a special quasirandom cell of 112 atoms, at 0 K and without the entropy of mixing", "program": "The DFT code, and icet 4.0 for the arrangement", "known_error": "We have no test on such alloys, and in our tests on eight alloys of two metals, the mixing energy missed the measured or fitted one by 17 meV per atom on average, and by 48 in Cu–Au."}, "notes": ["In our tests two codes' mixing energies differed by up to 1.3 meV per atom, which here would be 0.04 eV in the interaction parameter.", "r²SCAN+U can choose the wrong magnetic order for an end member, or give one to a crystal that really has none.", "The distances are means over each shared site's 4 nearest atoms.", "The formation energy is relative to Ni's fitted energy, Fe's fitted energy, diamond Ge and O₂'s fitted energy.", "Our list of phases has no other structure of this formula, so none was compared."], "caution": "Some of these results are doubtful; see the notes after them.", "structure": {"origin_choice": 2, "cell": {"a": 8.251}, "sites": [["Ni", "16c", 0, 0, 0], [{"Ge": 0.5, "Fe": 0.5}, "8b", 0.375, 0.375, 0.375], ["O", "32e", 0.2461, 0.2461, 0.2461]], "relaxed_in": "r²SCAN+U", "starting_structure": "one between the relaxed Ni2GeO4 and Ni2FeO4, both begun in the structure of Ni2GeO4, which is a calculated one from the Materials Project"}, "values": {"mixing_energy_meV_per_atom": 2.5, "interaction_parameter_eV_per_shared_site": 0.071, "formation_energy_eV_per_atom": -1.451, "net_spin_moment_μB_per_atom": 0.14, "mean_sizes_of_spin_moments_in_atomic_spheres_μB": {"Ni": 1.52, "Fe": 3.72, "O": 0.1}, "density_g_per_cm3": 5.81, "volume_Å3_per_atom": 10.03, "volume_above_vegards_law_percent": 0.1, "mean_nearest_neighbour_distances_Å": {"Ge–O": 1.78, "Fe–O": 1.91}}, "ground_state": {"method": "r²SCAN+U", "program": "dft", "energy_above_hull_meV_per_atom": 9}, "notes_on_the_results": {"notes": ["The cell has no gap in r²SCAN+U, so HSE06 wasn't run.", "Among measured and predicted phases the hull is of Ni2GeO4 (Fd-3m), NiFe2O4 (Imma), Ni7O8 (Fm-3m) and O, and lies 6 meV per atom below the end members in this structure, from which the mixing energy is taken.", "The mixing energy takes the end members on the cell's own k-points, and would be 2.5 meV per atom with them on their usual meshes. In our tests on small cells of metals, the k-points left errors of up to 4 meV per atom in the mixing energy.", "The cell's spins were started in the ferrimagnetic order that was found for Ni2FeO4, with its ions' orbitals filled as in the end members. Another cell, which was started in Ni2GeO4's order, gave a mixing energy of 13.4 meV per atom, at x = 0.5. No other start was tried, so a lower state may exist, and a real alloy's spins may be disordered. The mixing energy is taken from each end member's own lowest state, which for Ni2GeO4 is antiferromagnetic.", "Of its spins, 8 of the 8 on Fe ended against the net moment, and none had turned over.", "The cell comes out as a metal with its U, which suits insulators: a U favours moments, and an order of charges or orbitals that would open a gap can be missed.", "The structure is the supercell's average, in Ni2GeO4's symmetry, and the atoms lie up to 0.14 Å from its sites. A learned potential took the relaxation's first steps, and DFT finished it."]}, "run_times": {"this_property": ["r²SCAN+U single point, 26 runs: from 4 s (14 atoms, 4×4×4 k-mesh, spin-polarised) to 78 s (28 atoms, 216 k-points, spin-polarised) on 4 vCPUs, summing to 8.7 min.", "r²SCAN+U single point, 5 runs (spin-polarised): from 10 s (14 atoms, 864 k-points) to 48 s (28 atoms, 432 k-points) on 16 vCPUs (AMD EPYC), summing to 2.0 min.", "r²SCAN+U single point, 2 runs (112 atoms, 108 k-points, spin-polarised): 16 to 19 min each on 32 vCPUs (AMD EPYC).", "r²SCAN+U relaxation (14 atoms, 4×4×4 k-mesh, spin-polarised, 5 steps): 8 s on 4 vCPUs (Intel Xeon 6975P-C).", "r²SCAN+U relaxation, 2 runs (14 atoms, 7×7×7 k-mesh, spin-polarised): 15 s (4 steps) and 15 s (5 steps) on 16 vCPUs (AMD EPYC).", "r²SCAN+U relaxation, 2 runs (112 atoms, 60 k-points, spin-polarised): 14 min (3 steps) and 19 min (7 steps) on 32 vCPUs (AMD EPYC).", "r²SCAN+U single point with band energies (28 atoms, 216 k-points, bands at 64 k-points, spin-polarised): 4 s on one H100 GPU.", "r²SCAN+U single point with band energies (28 atoms, 216 k-points, bands at 6 k-points, spin-polarised): 54 s on 4 vCPUs (AMD EPYC 9R45).", "r²SCAN+U single point with band energies, 3 runs (14 atoms, 9×9×9 k-mesh, spin-polarised): from 9 s (bands at 20 k-points) to 17 s (bands at 12 k-points) on 16 vCPUs (AMD EPYC), summing to 39 s.", "The learned potential PET-OMat, first guess at the structure, which DFT may not use (14 atoms): 12 s on 4 vCPUs (AMD EPYC).", "r²SCAN+U search for the lowest filling of the orbitals, 2 runs (14 atoms, 16 k-points, spin-polarised, light settings): 7 to 9 s each on 4 vCPUs (AMD EPYC).", "The learned potential PET-OMat, relaxations of the shaken end members, with the choice of their supercell, 2 runs (112 atoms): 43 to 44 s each on 4 vCPUs (AMD EPYC).", "icet and the learned potential PET-OMat, search for a special quasirandom structure, and its relaxation to start DFT from, 2 runs (112 atoms): 50 to 55 s each on 4 vCPUs (Intel Xeon).", "r²SCAN+U relaxation, unconverged, 2 runs (112 atoms, 60 k-points, spin-polarised): 27 min (6 steps) and 29 min (7 steps) on 32 vCPUs (AMD EPYC).", "Together these used 68 vCPU-hours and 4 s of an H100.", "Its runs, timed or not, include those on its pure end members."]}}